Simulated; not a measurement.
{"formula": "Fe4OF6", "space_group": "P-1", "property": "a calculation that gave no result", "of": {"calculation": "magnetocrystalline anisotropy", "settings": {"functional": "r2SCAN", "self-consistent": false}}, "method": {"name": "magnetocrystalline anisotropy, for the crystal as relaxed in r²SCAN+U (U = 2.5 eV on Fe)", "program": "dft"}, "notes": ["The remaining notes are on the crystal's structure and ground state.", "In our tests on five chlorides and bromides, the gap in r²SCAN with a U was up to 1.5 eV too narrow. We have tested no fluoride, whose gap may be several eV too narrow.", "r²SCAN+U can choose the wrong magnetic order, or give one to a crystal that really has none."], "caution": "The crystal's structure or ground state is in some doubt; see the notes after the results.", "structure": {"cell": {"a": 5.096, "b": 7.056, "c": 7.065, "alpha": 91.41, "beta": 90.26, "gamma": 90.51}, "sites": [["Fe", "2i", 0.0309, 0.2468, 0.0285], ["Fe", "2i", 0.0576, 0.2464, 0.5099], ["Fe", "2i", 0.4414, 0.9888, 0.2551], ["Fe", "2i", 0.4683, 0.4755, 0.2567], ["O", "2i", 0.2543, 0.2462, 0.2526], ["F", "2i", 0.1262, 0.7838, 0.2272], ["F", "2i", 0.2443, 0.5589, 0.5224], ["F", "2i", 0.2482, 0.5289, 0.9599], ["F", "2i", 0.2499, 0.9523, 0.536], ["F", "2i", 0.2553, 0.9796, 0.9396], ["F", "2i", 0.3788, 0.2658, 0.6959]], "relaxed_in": "r²SCAN+U (U = 2.5 eV on Fe)", "starting_structure": "a calculated one from the Materials Project"}, "ground_state": {"method": "r²SCAN+U", "program": "dft", "energy_above_hull_meV_per_atom": 37, "magnetic_order": "antiferromagnetic"}, "notes_on_the_results": {"notes": ["The anisotropy is not settled, since the spins' response to spin–orbit coupling comes out unstable. An unstable response may be the method's fault, or the calculated collinear order may be no minimum.", "The remaining notes are on the crystal's structure and ground state.", "The crystal's relaxation began in space group P1 with 22 atoms in the primitive cell, and ended within 0.03 Å of the higher symmetry of space group P-1.", "The lowest calculated mixture of competing phases rests on the fitted energy of Fe, with which that metal's compounds are usually off by 0.1 eV for each of its atoms, and seldom by over 0.3. Alloys and other metal-rich compounds of Fe are left out in r²SCAN+U, and one of them might lower the mixture."]}, "run_times": {"this_calculation": ["r²SCAN single point with force-theorem magnetic anisotropy, stopped by an error, 3 runs (22 atoms, 40 k-points, spin-polarised): 1.8 to 4.9 min each on 16 vCPUs, summing to 10 min."]}}